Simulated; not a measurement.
{"reaction": "[TiOF₂(OH)₂]²⁻ + H₂O + H⁺ + e⁻ ⇌ [TiF₂(OH)₃(H₂O)]²⁻", "what": "Reduction of Ti(IV) with 2 × fluoride, at a net charge of −2, to Ti(III), with a proton for each electron", "ligand": {"name": "fluoride", "as_a_neutral_molecule": "HF", "SMILES_without_its_movable_protons,_and_with_its_donors_numbered": "[F-:1]"}, "about": "An equilibrium in water at 25 °C and infinite dilution, of the sort that decides what wet etches, cleans and polishes dissolve and keep in solution. A complex here has one central atom, and is given in its lowest form found, with whatever number of bound waters that has. Ions and ligands are crossed to fill series, so many of these species would really precipitate, polymerise or react further, or form too slowly to be seen, and none of that is considered.", "series": ["Reduction of M(IV) with 2 × fluoride, at a net charge of −2, to M(III), with a proton for each electron", "Reduction of Ti(IV) with 2 × L, at a net charge of −2, to Ti(III), with a proton for each electron", "Reduction of Ti(IV) with n × fluoride, at a net charge of −2, to Ti(III), with a proton for each electron", "Reduction of Ti(IV) with 2 × fluoride, at a net charge of q, to Ti(III), with a proton for each electron"], "method": {"solvent": "There are two models of the water, both inside a continuum. The fuller one gives each solute 12 explicit outer waters, beyond any that are bound to its centre. The other has no outer waters. The continuum has no hydrogen bonds, and hydrates small or highly charged ions too weakly, so without outer waters a reaction that neutralises charge is often too favourable by many powers of ten.", "structures": "The learned potential OrbMol-v2, with a cheap continuum and corrections from DFT, searched the number of bound waters, the donors, the protons' places, the shape and the conformation. The lowest forms were then relaxed in B3LYP-D4 by PySCF, in C-PCM water with SMD's radii, with def2-SVP on H to F, def2-TZVP on heavier atoms (less the main groups' f functions), and diffuse functions on N, chalcogens and halogens. They were ranked by their free energy in ωB97M-V, the main method, less 8 kJ/mol for each bound water, which is our estimate of its gain from outer waters. The lowest was given outer waters, as were any close second and any likely form with one or two more bound waters, which may last only among outer ones. The lowest of those was then taken, by that method and the potential's vibrations, or by DFT's own where those were in doubt. It's used in every method. The model with no outer waters uses the form from which that cluster was begun, which needn't be its own lowest. Except under its clusters, a species is described below as it is with no outer waters.", "outer_waters": "The learned potential searched about 250 arrangements of the outer waters on that form, and B3LYP-D4 relaxed the whole of the likeliest cluster in which the solute keeps its protons and ligands. Its vibrations are from one-sided differences of DFT's forces, less the potential's estimate of their anharmonic error. A solute X has the chemical potential of X(H₂O)₁₂, less that of (H₂O)₁₂ at a twelfth of the liquid's concentration. One minimum so stands for the liquid's many arrangements. Bound waters may come off as it relaxes, which leaves more than 12 outer ones, and those further ones are subtracted at water's own chemical potential. The solute's conformation isn't searched again among the waters, so it may keep an inner hydrogen bond that they would really open. A free ligand, or an ion with only water's ligands, usually has the mean of two or three independent searches. Any CCSD(T) value with outer waters is ωB97M-V's, plus what CCSD(T) changes in the reaction without them, in which each proton is for this counted as H₃O⁺ less H₂O. There is none if a species has another form among the waters.", "free_energies": "All methods share the terms for nuclear motion: a rigid rotor with B3LYP-D4's unscaled harmonic vibrations, from differences of its forces, with Grimme's free-rotor entropy for modes under about 100 cm⁻¹. Small imaginary wavenumbers, which waters' nearly free turns often give, count as real. The terms include the spin's multiplicity and the symmetry number, which for a complex and its clusters is that of its donors on the nearest ideal polyhedron, halved if it's chiral and its ligand isn't. A linear complex has the whole molecule's, if that is larger. Other forms, conformers and orbital degeneracy aren't counted. Solutes are at 1 mol/L, and water is the pure liquid.", "stand_ins": "So it searched again, with a closed-shell element standing in for the centre, for the forms and outer waters of [TiOF₂(OH)₂]²⁻, and for the forms and outer waters of [TiF₂(OH)₃(H₂O)]²⁻. DFT relaxed both results with the real element, and the second was taken if it was clearly lower or a new form.", "energies": "Final energies are single points by PySCF, in the def2-TZVPD basis with density fitting, in SMD's continuum of water at 25 °C, with SMD18's radii for Br and I and at least 2 Å for each metal. Elements past Kr have def2's scalar-relativistic core potentials, and there is no other relativity, no spin–orbit coupling and no counterpoise correction. The second continuum is C-PCM, with 1.2 times the van der Waals radii (1.32 Å for H, and at least 2.4 Å for metals) and no surface tensions. The values in a vacuum are on the same structures. There most ions with two or more negative charges don't bind their last electrons, which only the basis holds in. Open shells are unrestricted. Several fillings of the centre's open shell were tried where its levels lie close.", "water": "With outer waters, a water molecule's chemical potential is the step from (H₂O)₁₂ to (H₂O)₁₃, by the means of about 16 searches of each. Without them, it's that of one molecule in the continuum, at 55.34 mol/L.", "electrons": "The electron is at the standard hydrogen electrode, with H₂ gas at 1 bar calculated in the same method.", "properties": "Charges, spins and Wiberg's bond orders are of ωB97M-V's orbitals in SMD, in intrinsic atomic orbitals that are built on the free atoms' Hartree–Fock orbitals. The frontier levels are that calculation's too, where the lowest empty one is often a diffuse state, and the dipole is about the centre of mass.", "tests": "Of 464 species that were searched again with twice the starts, 13 came out over 14 kJ/mol lower with outer waters, which is 2.5 powers of ten in a constant, and 13 as much higher. The largest fall was 25 kJ/mol. Of 925 searches of outer waters on ions that had several, 1 ended over 25 kJ/mol above their middle one, or the lower of two. Such a stray is left out, but wouldn't be noticed in a complex with a ligand, which nearly always has only one. In 189 reactions with no outer waters, ωB97M-V/def2-QZVPPD was 2.9 kJ/mol from the main method on average (4.2% of their free energies' mean size). In 189 reactions with no outer waters, ωB97M-V by Psi4 was 0.9 kJ/mol from the main method on average (1.3% of their free energies' mean size).", "runs": "The runs below include those on rival forms, whose warnings needn't apply to the forms that are used."}, "results": [{"model": "with 12 outer waters", "equation": "[TiOF₂(OH)₂]²⁻ + H₂O + H⁺ + e⁻ ⇌ [TiF₂(OH)₃(H₂O)]²⁻", "known_error": "Against 76 potentials that were measured, or follow from measured constants, ωB97M-V's values with 12 outer waters were 0.20 V off on average (34% of their mean size), with a mean error of +0.12. The other methods' average misses were: PBE0-D3(BJ) 0.19, r²SCAN-D4 0.31, CCSD(T) 0.08 (on 12). Between like-charged cases that differ only in the ion or the ligand, the 104 changes were off by 35% of their measured mean size, and 96% of the 83 of 0.2 V or more had the right sign. Within one oxidation state, the 46 changes were off by 14% of their measured mean size, and 100% of the 35 of 0.2 V or more had the right sign. The check of ωB97M-V, whose marks were 0.3 V, 50% and 85%, was passed. For the 2 with this case's charges, the mean error was −0.12. Too few have this ion or this ligand to give an error for those.", "scatter": "Independent searches of one solute's outer waters scatter by about 6 kJ/mol, which here is a standard deviation of about 0.08 in the value.", "standard potential against the hydrogen electrode, in V": {"ωB97M-V": -0.44, "PBE0-D3(BJ)": -0.68, "r²SCAN-D4": -1.12}, "agreement": "The 3 methods agree in sign, and span 0.68, or 155% of ωB97M-V's value. They share the structures and the model of the water, whose errors aren't in that spread."}, {"model": "with no outer waters", "equation": "[TiOF₂(OH)₂]²⁻ + H₂O + H⁺ + e⁻ ⇌ [TiF₂(OH)₃(H₂O)]²⁻", "known_error": "Against 76 potentials that were measured, or follow from measured constants, ωB97M-V's values with no outer waters were 0.47 V off on average (83% of their mean size), with a mean error of +0.43. The other methods' average misses were: PBE0-D3(BJ) 0.36, r²SCAN-D4 0.27, LC-ωPBE-D3(BJ) 0.44, CCSD(T) 0.29 (on 12). Between like-charged cases that differ only in the ion or the ligand, the 104 changes were off by 29% of their measured mean size, and 99% of the 83 of 0.2 V or more had the right sign. Within one oxidation state, the 46 changes were off by 18% of their measured mean size, and 100% of the 35 of 0.2 V or more had the right sign. The check of ωB97M-V, whose marks were 0.3 V, 50% and 85%, was missed. For the 2 with this case's charges, the mean error was −0.19. Too few have this ion or this ligand to give an error for those.", "standard potential against the hydrogen electrode, in V": {"ωB97M-V": -0.78, "PBE0-D3(BJ)": -1.01, "r²SCAN-D4": -1.45, "LC-ωPBE-D3(BJ)": -0.78}, "agreement": "The 4 methods agree in sign, and span 0.67, or 86% of ωB97M-V's value. They share the structures and the model of the water, whose errors aren't in that spread.", "in_another_continuum": {"ωB97M-V in C-PCM": -0.81}}], "change_per_unit_of_pH_V": -0.059, "free_energy's_parts_kJ_per_mol, with H₂ as the reductant": {"ωB97M-V energy in a vacuum": 80.0, "ωB97M-V SMD solvation": -48.6, "B3LYP-D4 nuclear motion, with spin and symmetry": 43.9, "total with no outer waters": 75.3, "ωB97M-V change to the model with outer waters": -32.4, "total with 12 outer waters": 42.9}, "species": [{"species": "[TiOF₂(OH)₂]²⁻", "spin": "singlet", "coordination_number": 5, "shape": "distorted square pyramidal", "bonds_to_the_centre": [{"donor": "F", "B3LYP-D4_lengths_Å": [1.924, 1.935], "ωB97M-V_bond_orders": [0.54, 0.52]}, {"donor": "O", "B3LYP-D4_lengths_Å": [1.689], "ωB97M-V_bond_orders": [1.65]}, {"donor": "OH", "B3LYP-D4_lengths_Å": [1.967, 1.974], "ωB97M-V_bond_orders": [0.62, 0.6]}], "ωB97M-V_charges_e": {"Ti": 1.45, "F, on average": -0.67, "OH, on average": -0.61, "O": -0.9}, "most_positive_proton": {"on": "O", "ωB97M-V_charge_e": 0.372, "B3LYP-D4_bond_length_Å": 0.968}, "ωB97M-V_levels_eV": {"highest filled": -9.746, "lowest empty": 0.932}, "ωB97M-V_dipole_D": 3.16, "ωB97M-V_SMD_solvation_energy_kJ_per_mol": -920.0, "B3LYP-D4_zero_point_energy_kJ_per_mol": 81.8, "symmetry_number": 1, "searched": {"relaxations by the learned potential": 396, "constitutions ranked by DFT": 25, "forms that DFT began to relax": 15}, "other_forms": [{"form": "[TiF₂(OH)₄]²⁻", "spin": "singlet", "shape": "octahedral", "donors": {"F": 2, "OH": 4}, "free_energy_above_it_with_no_outer_waters_kJ_per_mol": {"ωB97M-V": 18.8, "PBE0-D3(BJ)": 23.0, "r²SCAN-D4": 13.3, "LC-ωPBE-D3(BJ)": 28.0}}], "B3LYP-D4_harmonic_wavenumbers_cm⁻¹": "74 156 180 231 261 266 272 277 304 400 487 495 524 622 634 878 3807 3814", "B3LYP-D4_atoms_Å": "Ti 0.000 0.000 0.000; F 0.811 -0.897 -1.510; F -0.555 -1.751 0.573; O -0.299 1.514 -1.230; O 1.306 0.436 0.979; O -1.632 0.622 0.905; H 0.392 1.572 -1.907; H -1.762 1.580 0.859", "forms_compared_with_outer_waters": {"about": "Each is from its own search, and as DFT left it. Their free energies are by ωB97M-V and the learned potential's vibrations, and are unsure by about 10 kJ/mol. ", "forms": [{"form": "[TiOF₂(OH)₂]²⁻", "spin": "singlet", "shape": "square pyramidal", "donors": {"F": 2, "OH": 2, "O": 1}, "free_energy_kJ_per_mol": 0}, {"form": "[TiF₂(OH)₄]²⁻", "spin": "singlet", "shape": "octahedral", "donors": {"F": 2, "OH": 4}, "free_energy_kJ_per_mol": 16}]}, "its_clusters_with_outer_waters": [{"hydrogen_bonds_given_to_the_outer_waters": 1, "hydrogen_bonds_taken_from_them": 10, "ωB97M-V_charge_on_them_e": -0.65, "B3LYP-D4_bonds_to_the_centre_Å": {"F": [1.906, 1.966], "O": [1.694], "OH": [1.937, 1.971]}, "ωB97M-V_chemical_potential_less_that_with_no_outer_waters_kJ_per_mol": -43.5}], "the_first_cluster's_B3LYP-D4_atoms_Å": "Ti 0.000 0.000 0.000; F 1.283 -0.721 -1.304; F -0.837 -1.703 -0.176; O 0.367 1.702 -0.923; O 0.886 -0.050 1.444; O -1.675 0.814 0.532; H 1.128 1.695 -1.522; H -2.104 1.342 -0.169; O 1.140 -3.035 -2.679; H 1.821 -2.953 -3.363; H 1.190 -2.191 -2.178; O 3.481 0.970 1.123; H 3.639 0.876 0.158; H 2.589 0.575 1.253; O -1.385 2.620 2.560; H -1.505 1.960 1.828; H -0.565 2.313 3.019; O 0.988 1.644 3.586; H 0.968 0.964 2.868; H 1.609 2.320 3.235; O -3.532 -0.322 2.175; H -3.534 0.282 2.949; H -2.888 0.096 1.548; O 2.662 3.423 2.131; H 3.037 2.622 1.695; H 1.881 3.662 1.575; O 2.203 -2.366 2.086; H 1.723 -1.534 1.854; H 3.139 -2.138 1.985; O -1.976 -2.641 2.151; H -2.568 -1.867 2.291; H -1.513 -2.408 1.321; O -2.025 2.600 -1.790; H -2.128 3.503 -1.457; H -1.088 2.355 -1.571; O -3.313 1.617 4.222; H -4.076 2.215 4.238; H -2.637 2.078 3.662; O 0.348 3.918 0.654; H 0.376 3.131 0.050; H -0.306 3.653 1.334; O 3.619 0.547 -1.649; H 2.791 0.016 -1.605; H 4.305 -0.075 -1.934"}, {"species": "[TiF₂(OH)₃(H₂O)]²⁻", "spin": "doublet", "spins_tried": ["doublet"], "ωB97M-V_⟨S²⟩": 0.751, "coordination_number": 6, "shape": "octahedral", "opposite_each_other": ["F and H₂O", "F and OH", "OH and OH"], "bonds_to_the_centre": [{"donor": "F", "B3LYP-D4_lengths_Å": [1.981, 2.028], "ωB97M-V_bond_orders": [0.48, 0.41]}, {"donor": "OH", "B3LYP-D4_lengths_Å": [2.002, 2.003, 2.053], "ωB97M-V_bond_orders": [0.59, 0.59, 0.51]}, {"donor": "H₂O", "B3LYP-D4_lengths_Å": [2.432], "ωB97M-V_bond_orders": [0.17]}], "ωB97M-V_charges_e": {"Ti": 1.36, "F, on average": -0.73, "OH, on average": -0.66, "H₂O": 0.08}, "ωB97M-V_spin_on_the_centre": 0.95, "most_positive_proton": {"on": "O", "ωB97M-V_charge_e": 0.418, "B3LYP-D4_bond_length_Å": 0.97}, "ωB97M-V_levels_eV": {"highest filled": -6.434, "lowest empty": 0.804}, "ωB97M-V_dipole_D": 12.19, "ωB97M-V_SMD_solvation_energy_kJ_per_mol": -999.4, "B3LYP-D4_zero_point_energy_kJ_per_mol": 165.3, "symmetry_number": 1, "searched": {"relaxations by the learned potential": 264, "constitutions ranked by DFT": 13, "forms that DFT began to relax": 14}, "other_forms": [{"form": "[TiF₂(OH)₃]²⁻", "spin": "doublet", "shape": "trigonal bipyramidal", "donors": {"F": 2, "OH": 3}, "free_energy_above_it_with_no_outer_waters_kJ_per_mol": {"ωB97M-V": -15.7, "PBE0-D3(BJ)": -22.9, "r²SCAN-D4": -18.8, "LC-ωPBE-D3(BJ)": -20.9}}], "B3LYP-D4_harmonic_wavenumbers_cm⁻¹": "73 96 106 127 140 165 180 212 215 219 226 231 244 250 350 360 398 428 432 442 492 523 526 594 1562 3763 3797 3823 3823 3842", "B3LYP-D4_atoms_Å": "Ti 0.000 0.000 0.000; F 1.960 0.283 0.030; F -0.333 1.945 -0.466; O 0.307 -1.975 0.469; O -0.220 -0.422 -1.945; O -0.397 0.469 1.906; O -2.407 -0.347 -0.028; H -2.718 -0.654 0.838; H -0.134 -1.360 -2.166; H -0.503 -2.498 0.552; H -0.341 -0.273 2.523; H -2.653 -1.053 -0.647", "forms_compared_with_outer_waters": {"about": "Each is from its own search, and as DFT left it. Their free energies are by ωB97M-V and the learned potential's vibrations, and are unsure by about 10 kJ/mol. ", "forms": [{"form": "[TiF₂(OH)₃(H₂O)]²⁻", "spin": "doublet", "shape": "octahedral", "donors": {"F": 2, "OH": 3, "H₂O": 1}, "free_energy_kJ_per_mol": 0}, {"form": "[TiF₂(OH)₃]²⁻", "spin": "doublet", "shape": "trigonal bipyramidal", "donors": {"F": 2, "OH": 3}, "free_energy_kJ_per_mol": 3}]}, "its_clusters_with_outer_waters": [{"hydrogen_bonds_given_to_the_outer_waters": 4, "hydrogen_bonds_taken_from_them": 9, "ωB97M-V_charge_on_them_e": -0.61, "B3LYP-D4_bonds_to_the_centre_Å": {"F": [2.009, 2.076], "OH": [1.971, 2.017, 2.056], "H₂O": [2.343]}, "ωB97M-V_chemical_potential_less_that_with_no_outer_waters_kJ_per_mol": -66.9}], "the_first_cluster's_B3LYP-D4_atoms_Å": "Ti 0.000 0.000 0.000; F 1.864 0.649 0.376; F -0.625 1.964 -0.244; O 0.551 -1.970 0.209; O 0.318 -0.088 -1.990; O -0.632 0.120 1.864; O -2.160 -0.702 -0.576; H -2.739 -1.127 0.100; H 0.291 0.764 -2.458; H -0.121 -2.575 -0.137; H -0.376 -0.634 2.423; H -2.121 -1.292 -1.359; O 0.588 -2.433 2.840; H 0.589 -2.326 1.844; H -0.074 -3.117 3.016; O 4.083 -0.766 0.797; H 3.268 -0.214 0.716; H 3.794 -1.630 0.423; O 2.166 -1.810 -2.940; H 2.548 -2.213 -2.131; H 1.520 -1.132 -2.593; O -0.087 2.820 -2.685; H -0.324 2.584 -1.754; H -0.936 2.909 -3.141; O -3.153 2.584 0.168; H -2.207 2.356 -0.024; H -3.658 2.157 -0.540; O -3.106 0.886 2.425; H -2.150 0.618 2.277; H -3.269 1.514 1.687; O 3.223 1.975 -1.573; H 2.674 1.533 -0.889; H 4.071 1.485 -1.534; O 5.524 0.340 -1.235; H 6.289 0.800 -0.858; H 5.073 -0.089 -0.461; O 2.881 -2.893 -0.454; H 1.953 -2.591 -0.167; H 2.923 -3.845 -0.280; O -1.498 -1.752 -3.039; H -0.986 -2.567 -3.228; H -0.797 -1.105 -2.744; O -3.798 -1.556 1.461; H -3.679 -0.658 1.872; H -4.730 -1.596 1.200; O 0.391 -3.805 -3.529; H 1.083 -3.108 -3.378; H 0.468 -4.037 -4.466"}], "run_times": ["a search by a learned potential (OrbMol-v2, with a cheap continuum), with single points by B3LYP-D4 in C-PCM water in PySCF, 2 runs (3 to 11 atoms): 18 to 91 s each on 8 vCPUs (AMD EPYC).", "relaxation of the likeliest forms by B3LYP-D4 in C-PCM water, in PySCF, 5 runs (11 to 14 atoms): 138 to 544 s each on 8 vCPUs (AMD EPYC, Intel Xeon).", "a search by a learned potential (OrbMol-v2, with a cheap continuum), with single points and forces by B3LYP-D4 in C-PCM water in PySCF, 2 runs (12 to 14 atoms): 158 to 238 s each on 8 vCPUs (AMD EPYC, Intel Xeon).", "a search by a learned potential (OrbMol-v2, with a cheap continuum and a closed-shell stand-in for the centre), with single points and forces by B3LYP-D4 in C-PCM water in PySCF, 2 runs (12 to 14 atoms): 147 to 209 s each on 8 vCPUs (AMD EPYC, Intel Xeon).", "relaxation of the likeliest forms by B3LYP-D4 in C-PCM water, in PySCF (3 atoms): 17 s on 4 vCPUs (AMD EPYC).", "vibrations by B3LYP-D4 in C-PCM water, in PySCF, 5 runs (2 to 11 atoms): 5 to 244 s each on 4 vCPUs (AMD EPYC).", "def2-TZVPD single points in PySCF, in four functionals in SMD water, and in ωB97M-V also in C-PCM and a vacuum, 12 runs (2 to 12 atoms): 5 to 324 s each on 4 vCPUs (AMD EPYC, Intel Xeon).", "a search for forms with more bound waters by a learned potential (OrbMol-v2, with a cheap continuum), with single points by B3LYP-D4 in C-PCM water in PySCF (14 atoms): 33 s on 8 vCPUs (AMD EPYC).", "a search of outer waters by a learned potential (OrbMol-v2, with a cheap continuum), 4 runs (44 to 48 atoms): 710 to 969 s each on 32 vCPUs (AMD EPYC).", "relaxation with outer waters by B3LYP-D4 in C-PCM water, in PySCF, 8 runs (44 to 48 atoms): 703 to 3,196 s each on 16 vCPUs (AMD EPYC, Intel Xeon).", "a search of outer waters by a learned potential (OrbMol-v2, with a cheap continuum), with a closed-shell stand-in for the centre, 4 runs (44 to 48 atoms): 917 to 1,102 s each on 32 vCPUs (AMD EPYC).", "def2-TZVPD single points in PySCF, in three functionals in SMD water, 4 runs (44 to 48 atoms): 909 to 1,422 s each on 16 vCPUs (AMD EPYC, Intel Xeon).", "vibrations with outer waters by B3LYP-D4 in C-PCM water, in PySCF, 3 runs (44 to 48 atoms): 1,618 to 2,196 s each on 32 vCPUs (AMD EPYC, Intel Xeon).", "vibrations by B3LYP-D4 in C-PCM water, in PySCF (12 atoms): 99 s on 16 vCPUs (AMD EPYC).", "relaxation by B3LYP-D4 in C-PCM water, in PySCF (2 atoms): 17 s on 4 vCPUs (AMD EPYC)."]}